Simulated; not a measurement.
{"formula": "Nd2Co5B2", "space_group": "Cmcm", "property": "magnetic ground state among collinear orders", "method": {"name": "r²SCAN", "program": "our DFT code", "known_error": "On metals of V to Ni other than oxides and halides in our tests, it told rightly whether a magnet has a net moment or is an antiferromagnet in 82 of 96, made strong magnets' net moments 14% too large on average, and gave moments to 13 of 22 that have no magnetic order. Its competing phases and elements may have used any of our builds. Put on one zero, their energies agreed within 0.13 meV per atom in nine of ten, but about one magnetic run in fifty ended in another state."}, "notes": ["The moments are spins alone, and a site's is that within a sphere whose radius is about 0.4 of its atom's shortest bond.", "A label such as Nd2 counts that element's sites, in the structure's order.", "Moments that are too large can reverse the polarisation's sign, as they do in iron.", "Nd is calculated as trivalent, with its 4f electrons held in the core, so their moment and levels are left out. Its PAW file is pslibrary's, regenerated with an added f projector that was set by agreement with VASP.", "r²SCAN puts the magnetic metals Cr, Fe and Co too low in energy beside many of their compounds, so one that has been made can seem unstable, most of all where that element is among its competing phases.", "In our tests r²SCAN made most magnetic metals' net moments too large, a few by over half. A weak moment can be several times too large, and even a large one may not be real."], "caution": "Some of these results are doubtful; see the notes after them.", "values": {"magnetic_order_without_4f_moments": "ferrimagnetic", "kind_of_order_is_decided_in_this_method": false, "net_moment_without_4f_moments_μB_per_formula_unit": 1.58, "magnetisation_without_4f_moments_T": 0.16, "site_moments_without_4f_moments_μB": {"Nd2": -0.11, "Co1": 1.64, "Co4": 0.28, "Co2": -0.5, "Co5": 1.03, "Co3": -0.88}, "spin_polarisation_at_fermi_level_percent_without_4f_moments": -5, "list_of_orders": [{"order": "spins opposed in none of the Co–Co pairs at 2.55 Å, none at 2.58 Å, 2/3 at 2.63 Å, 4/9 at 4.48 Å, 2/3 at 4.50 Å and none at 5.67 Å", "energy_meV_per_magnetic_atom": -17.3}, {"order": "the ground state's order (spins opposed in 2/3 of the Co–Co pairs at 2.55 Å, 1/3 at 2.58 Å, 2/3 at 2.63 Å, 2/3 at 4.48 Å, 1/3 at 4.50 Å and none at 5.67 Å)", "energy_meV_per_magnetic_atom": -11.8}, {"order": "spins opposed in 2/3 of the Co–Co pairs at 2.55 Å, 1/3 at 2.58 Å, 2/3 at 2.63 Å, 2/3 at 4.48 Å, 1/3 at 4.50 Å and 1/3 at 5.67 Å", "energy_meV_per_magnetic_atom": -9.7}, {"order": "spins opposed in 2/3 of the Co–Co pairs at 2.55 Å, 1/3 at 2.58 Å, none at 2.63 Å, 2/3 at 4.48 Å, 1/3 at 4.50 Å and all at 5.67 Å", "energy_meV_per_magnetic_atom": -4.0}, {"order": "parallel spins", "energy_meV_per_magnetic_atom": 0}]}, "structure": {"cell": {"a": 5.138, "b": 9.076, "c": 19.95}, "sites": [["Nd", "8f", 0, 0.3144, 0.1755], ["Nd", "8f", 0, 0.3332, 0.0212], ["Co", "4a", 0, 0, 0], ["Co", "4c", 0, 0.815, 0.25], ["Co", "8f", 0, 0.1784, 0.6101], ["Co", "8g", 0.2488, 0.5668, 0.25], ["Co", "16h", 0.2441, 0.0659, 0.1065], ["B", "8f", 0, 0.0163, 0.6789], ["B", "8f", 0, 0.3504, 0.6756]], "relaxed_in": "r²SCAN", "starting_structure": "a calculated one from the Materials Project"}, "ground_state": {"method": "r²SCAN", "program": "our DFT code", "energy_above_hull_meV_per_atom": 93}, "notes_on_the_results": {"notes": ["By their coarse meshes of k-points, the list's energies can be several meV off.", "The polarisation is averaged over about 0.1 eV, and is negative since it favours the minority spin.", "The crystal's relaxation began in space group P6_3/mmc with 36 atoms in the primitive cell, and didn't keep that symmetry.", "The magnetic order is undecided, since the lowest states are too close to rank with confidence. One of them has opposed spins and no net moment, and the values are for another. Spins are parallel out to 2.51 Å, and opposed in all of the Co3–Co5 pairs at 2.55 Å and in none of the Co5–Co5 pairs at 2.63 Å. That leaves out the Co atoms with smaller moments.", "This is the lowest state found from 51 collinear starts. The list's distances and energies, per magnetic atom, are from rougher runs with fewer k-points, on the structure to which parallel spins first relaxed. With the two compared states relaxed and with the full k-points, this state lies 22 meV per magnetic atom below parallel spins. The order that is lowest in the list ends 3.1 meV per magnetic atom above this one. The list leaves out further states, from −3.7 up. The atoms that count as magnetic here are 7/10 of the Co.", "Parallel spins gain 7.8 meV per magnetic atom by a distortion that changes the crystal's symmetry, to which an opposed order led, and the comparison allows for that."]}}